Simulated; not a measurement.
{"formula": "Sc3ZrAl8", "space_group": "R3m", "property": "orbital make-up of the electronic states", "method": {"name": "r²SCAN, with Löwdin's projections of the states", "program": "our DFT code", "known_error": "In our tests on 61 crystals, our DFT code and VASP agreed within 0.05 eV on a centre and 1 point on a share nine times in ten, but another choice of orbitals often changes a share by 10 to 60% of itself, and typically moves a centre by 0.1 eV, or by 0.3 for an early metal's d and 0.7 for a metal's p."}, "notes": ["Our DFT code projects the states on free atoms' orbitals, made orthogonal by Löwdin's method, and our own script averages over energy, so counts and shares are approximate.", "A shell's centre is the mean energy of the middle 80% of its filled states, over all its element's atoms, and its marks are the means around their 10% and 90% points. Its count includes its share of the bonds, so a formally empty shell has one too.", "Energies are from the Fermi level, and states are counted down to −17 eV. A shell may have gaps between its marks, so its centre is a mean and needn't be a level. Weight in a distant band can pull a mark far out, and the centre too.", "Densities of states are of both spins, and are converged to about 5%, except beside narrow peaks and in dips. Those at the Fermi level are averaged over about 0.1 eV, so beside a steep edge they take in its tail.", "The rest of the states lies in shells that aren't named, such as most elements' outer s, or in no orbital, as between the atoms. Most metals' empty p shells aren't projected on, so their neighbours' counts and shares take in part of that weight.", "The d shell of Sc is wide enough to take in part of the neighbours' states, so its weight in the filled states and at the Fermi level can be too high."], "values": {"filled_shells": {"Sc 3d": {"electrons_per_atom": 1.9, "centre_eV": -1.45, "lower_mark_eV": -4.5, "upper_mark_eV": -0.2}, "Zr 4d": {"electrons_per_atom": 3.2, "centre_eV": -1.61, "lower_mark_eV": -4.6, "upper_mark_eV": -0.3}, "Al 3p": {"electrons_per_atom": 2.4, "centre_eV": -3.47, "lower_mark_eV": -7.6, "upper_mark_eV": -0.8}}, "states_at_the_fermi_level_per_eV_per_atom": 0.39, "mean_states_per_eV_per_atom_in_ranges_from_the_fermi_level": {"−1.5 to 0 eV": 0.55, "−0.3 to 0 eV": 0.54, "0 to 0.3 eV": 0.34, "0 to 1.5 eV": 0.52}, "shares_at_the_fermi_level_percent": {"Sc 3d": 46, "Al 3p": 22, "Zr 4d": 19, "the rest": 14}, "states_at_the_fermi_level_per_eV_per_atom_of_its_element": {"Sc 3d": 0.72, "Zr 4d": 0.87, "Al 3p": 0.13}}, "structure": {"cell": {"a": 5.33, "c": 26.115}, "sites": [["Sc", "3a", 0, 0, 0], ["Sc", "3a", 0, 0, 0.1249], ["Sc", "3a", 0, 0, 0.5002], ["Zr", "3a", 0, 0, 0.6251], ["Al", "3a", 0, 0, 0.3127], ["Al", "3a", 0, 0, 0.8124], ["Al", "9b", 0.1669, 0.8331, 0.3953], ["Al", "9b", 0.1665, 0.8335, 0.8965]], "relaxed_in": "r²SCAN", "starting_structure": "a calculated one from the Alexandria database"}, "ground_state": {"method": "r²SCAN", "program": "our DFT code", "energy_above_hull_meV_per_atom": 0, "magnetic_order": "none"}, "notes_on_the_results": {"notes": ["Within 1.5 eV of the Fermi level the density of states, per eV and atom and averaged over about 0.1 eV, is highest (0.86) at +1.30 eV. Within 1.5 eV of the Fermi level it is lowest (0.27) at +0.70 eV."]}, "run_times": {"this_property": ["Our DFT code, r²SCAN single point with density of states (12 atoms, 8×8×8 k-mesh, 15×15×15 k-mesh for the density of states): 43 s on 16 vCPUs (AMD EPYC)."]}}